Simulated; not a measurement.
{"what": "the Ge 2p and O 1s XPS lines at a defect", "defect": "a dangling bond on Ge, backed by three Ge", "place": "0.8 Å into the Ge from interface 1, Ge(001) under GeO₂", "stack": "GeO₂ on Ge(001)", "series": ["XPS lines: the dangling bonds of one stack, in a stack of GeO₂ on Ge(001)"], "model": "The clean cell has 193 atoms and is 11.4 × 11.4 Å in the plane. It repeats 18 Å of Ge and 11 Å of amorphous GeO₂, with no vacuum. In the plane the Ge has r²SCAN's lattice constant (a = 5.677 Å). The film is one small, fully bonded network of about 3.6 g/cm³, which stands in for the glass. The channel's atoms with one, two and three bonds to O number 4, 4 and 0 at interface 1, and 1, 4 and 3 at interface 2. The cell is one of 48 networks that were annealed by switching bonds under a model of springs, with six H atoms on chosen sorts of site. The learned potential PET-MAD relaxed the lowest, and r²SCAN chose among eight for a low energy, a clean gap, a small field in the channel and a usual density. The cell was aged until 47 anneals and pushes with PET-MAD proposed nothing that r²SCAN put 0.01 eV lower. r²SCAN then relaxed its atoms and its period. A real interface has many local structures, and this is only one.", "method": "XPS binding energies by ΔSCF in VASP 6.6.1, with plane waves to 420 eV and PAW potentials, in the screened hybrid HSE06, the meta-GGA r²SCAN and the GGA PBEsol, each self-consistent. A binding energy is the total energy with one core electron taken from one atom, less the ground state's, with the atoms held. The valence electrons relax about the hole. The hole is spherical and has no spin, and the other core electrons are frozen, so there are no multiplets, spin–orbit splittings, satellites or widths. The structures were relaxed beforehand in our DFT code's HSE06. The runs have the one k-point (¼, ¼, ¼). The electron leaves the cell, and the hole's periodic images are removed by this study's own solution of Komsa and Pasquarello's model, with the layers' calculated optical permittivities. That leaves a lone hole at its nearest interface, with the thick layer on each side going on for ever, and with any layer of under 8.5 Å between them as it is. No layer has free carriers. The defect has the lowest form that a search found near its site, from starts that were built by rule or proposed by learned potentials. It's named as it was built, and its bonds show what it became. Only a few of the added and near atoms have a hole. Most near ones were picked for a bond to an added atom or for the largest change of their potential in our DFT code, so they aren't typical. Each charge has the spin that a search for lower electronic states found in our DFT code, and keeps it with the hole. Of the charges that stayed at the defect, those given are up to three that HSE06 has lowest as the Fermi level crosses the gap of Ge, with the one at its top, and the neutral one of a bare O vacancy. None under −4 was tried, and those over +4 only for some impurities and added protons. The defect's own images are removed by that model too, with static permittivities, and its cell is lined up with the clean stack at the far atoms. The PAW files are Ge_d_GW, H and O. VASP's warning from BRMIX comes once, as a charged cell's run starts from neutral atoms' densities, and is harmless there. Where mixing didn't settle, a run went on by direct minimisation, and any error from FEXCP is that first try's.", "known_errors": "Against measurements, this study's HSE06 values (r²SCAN's at metals) were off on average by 0.32 eV (28.4%) in 55 shifts of atoms at interfaces or defects (with the right sign in 50 of the 51 of 0.3 eV or more), 0.33 eV (12.1%) in 16 shifts between layers (with the right sign in 16 of the 16 of 0.3 eV or more) and 0.42 eV (42% of a typical shift of 1 eV) in 38 lines counted from another element's or from a metal's Fermi level. Our marks are 25% with nine right signs in ten for each of the first two groups, and 0.5 eV for the third. By those, the first misses. Without GeO₂'s values, whose miss led us to change Ge's PAW file, the first group was 0.29 eV (26.6%) off, and the first misses. 49 more measured values have no calculated one. A measured peak's assignment to a bonding is itself often inferred, and some were measured on another shell, as Ga's and Ge's 3d. Of the shifts in the first two groups, Ge's 5 were 0.70 eV (39%) off, too small; O's 12 were 0.50 eV (32.1%) off. As a test of the frozen core, HSE06's shifts between gas molecules were set against all-electron ΔSCF in PySCF: Ge 2p was, on average over 4 shifts, 0.04 eV (1%) too large; O 1s was, on average over 15 shifts, 0.02 eV (1%) off. In r²SCAN, a cell of twice the area moved six shifts in three clean stacks by up to 0.04 eV (4% of a shift of 1 eV), and a 4 × 4 mesh of k-points by up to 0.01. A shift between two layers includes this model's interface dipole. Its error can only be judged from the band offsets, which have the functional's own error too. In our DFT code's HSE06 its barrier for holes from Ge into amorphous GeO₂, as a mean over its interfaces, is 0.64 eV (16%) under the median of 3 laboratories' measurements, which span 0.9 eV. Over this study's defects the size checks average 0.02, 0.03 and 0.07 eV at charges 0, ±1 and ±2 (about 9, 3 and 6% of the initial-state changes), though far-reaching forms have none. At ±3 and ±4, where few have one, the correction for the defect's images averages 0.4 eV (25%). No higher charge has one, so those are the least sure. ", "notes": ["An unpaired electron splits the lines of the atoms that it lies on, and the values are of the mean.", "A hole and its periodic images can pull an empty level under the filled ones, and the lowest state then has electrons in that level, which sudden photoemission need not put there. Where that happened or was likely, or the run didn't settle, the value is instead that of the state which direct minimisation reaches from the ground state's orbitals, with no empty bands, of which VASP warns. That is so in HSE06 and r²SCAN for Ge125 in the clean stack, and in PBEsol for Ge124 in the clean stack and O166 in the clean stack.", "No value is given where the hole pulls an empty level under the filled ones, and draws electrons into it, which sudden photoemission need not do. That is so in PBEsol for Ge125 in the clean stack and O183 in charge 0, and in r²SCAN and PBEsol for Ge93 in charge 0.", "No value is given where it wasn't run, as r²SCAN's hole had drawn electrons into an empty level. That is so in HSE06 for Ge93 in charge 0."], "conventions": "A shift is positive where the binding energy is higher, and counts from a layer's mean line in the clean stack: Ge 2p from that of the Ge and O 1s from that of the amorphous GeO₂. A mean line is that of the layer's regular inner atoms, with their mean initial state and the mean screening of up to three of them. A shift's initial-state part is that of the core's Kohn–Sham level in the ground state, and its final-state part is the rest, which comes from how the hole is screened. Each binding energy is calculated as a difference from the same line in a gas, and put on an absolute scale by the measured O 1s at 539.9 eV in H₂O (as given in Huang, J. Chem. Theory Comput., 20, 7990, 2024). A shift uses no measured value. The valence edge of Ge is its bulk's, at the layer's middle in the clean stack, in each functional's own bands, and a crystal's includes spin–orbit coupling. Its distance from this cell's last filled level is our DFT code's, with r²SCAN's for PBEsol. A measurement from the Fermi level is higher by that level's height over the edge. An IAO charge is an atom's charge in our DFT code's intrinsic atomic orbitals, in HSE06, without the hole. Atoms keep their numbers in the clean stack. A depth counts from the plane that divides two layers, which an interface's own atoms can lie on either side of. Both interfaces are Ge(001) under GeO₂. Added atoms follow the last. A change is an atom's binding energy with the defect, less its own in the clean stack. Places in Å count from the defect's centre, with z across the layers. A size check is what a cell of twice the area, relaxed again, would add to a line's initial-state part, going by the potential at that atom in our DFT code's HSE06. The values don't include it.", "mean_lines_of_the_clean_stack": [{"line": "Ge 2p", "layer": "Ge", "inner_atoms": 65, "of_which_a_hole_counts_in_the_mean": 1, "shift_eV": "the zero", "Ge 2p binding energy from the valence edge of Ge, less that of gaseous GeH₄ from the vacuum, eV": {"HSE06": -7.53, "r²SCAN": -7.45, "PBEsol": -7.22}, "standard_deviation_of_their_initial_state_shifts_in_PBEsol_eV": 0.04, "slope_of_the_layer's_initial_state_shifts_along_z_in_PBEsol_eV_per_nm": -0.03, "part of the line that is screening by the other layers, in the continuum model, eV": 0.02}, {"line": "Ge 2p", "layer": "amorphous GeO₂", "inner_atoms": 11, "of_which_a_hole_counts_in_the_mean": 3, "shift_eV": {"HSE06": 2.38, "r²SCAN": 2.33, "PBEsol": 2.14}, "Ge 2p binding energy from the valence edge of Ge, less that of gaseous GeH₄ from the vacuum, eV": {"HSE06": -5.15, "r²SCAN": -5.12, "PBEsol": -5.09}, "standard_deviation_of_their_initial_state_shifts_in_PBEsol_eV": 0.16, "slope_of_the_layer's_initial_state_shifts_along_z_in_PBEsol_eV_per_nm": -0.06, "part of the line that is screening by the other layers, in the continuum model, eV": -0.22}, {"line": "O 1s", "layer": "amorphous GeO₂", "inner_atoms": 24, "of_which_a_hole_counts_in_the_mean": 3, "shift_eV": "the zero", "O 1s binding energy from the valence edge of Ge, eV": {"HSE06": 531.34, "r²SCAN": 531.52, "PBEsol": 531.73}, "standard_deviation_of_their_initial_state_shifts_in_PBEsol_eV": 0.15, "slope_of_the_layer's_initial_state_shifts_along_z_in_PBEsol_eV_per_nm": -0.06, "part of the line that is screening by the other layers, in the continuum model, eV": -0.24}], "the_same_atoms_in_the_clean_stack": [{"atom": "Ge93", "place": "0.9 Å into the Ge from interface 1", "bonds_angstrom": {"H98": 1.528, "Ge87": 2.405, "Ge97": 2.437, "Ge82": 2.459}, "iao_charge": 0.02, "Ge 2p shift, eV": {"HSE06": -0.12, "r²SCAN": -0.12, "PBEsol": -0.14}, "parts_of_PBEsol's_shift_eV": {"initial_state": -0.28, "final_state": 0.14}}, {"atom": "O183", "place": "1.8 Å into the amorphous GeO₂ from interface 1", "bonds_angstrom": {"Ge121": 1.742, "Ge97": 1.776}, "bond_angles_degrees": [140], "iao_charge": -0.81, "O 1s shift, eV": {"HSE06": -0.64, "r²SCAN": -0.63, "PBEsol": -0.62}, "parts_of_PBEsol's_shift_eV": {"initial_state": 0.05, "final_state": -0.67}}], "with_the_defect": [{"charge": "0", "net_spin_moment_mu_B": 1, "hirshfeld_spins_in_dft's_HSE06": {"Ge93": 0.51}, "Fermi levels at which our DFT code's HSE06 has it lowest of the charges that stayed at the defect, in eV over the valence edge of Ge where that layer comes nearest, in a gap of 0.67 eV": [0.0, 0.06], "place": "0.8 Å into the Ge from interface 1", "atoms_with_a_hole": [{"atom": "Ge93", "which": "0.0 Å from the defect's centre", "place": "0.8 Å into the Ge from interface 1", "bonds_angstrom": {"Ge87": 2.418, "Ge97": 2.458, "Ge82": 2.47}, "bond_angles_degrees": [107, 108, 111], "iao_charge": 0.02, "size_check_eV": -0.01}, {"atom": "O183", "which": "3.7 Å from the defect's centre", "place": "1.8 Å into the amorphous GeO₂ from interface 1", "bonds_angstrom": {"Ge121": 1.742, "Ge97": 1.776}, "bond_angles_degrees": [140], "iao_charge": -0.81, "O 1s shift, eV": {"HSE06": -0.67, "r²SCAN": -0.66}, "change_eV": {"HSE06": -0.03, "r²SCAN": -0.03}, "size_check_eV": 0.0}], "near_atoms_angstrom": {"Ge93": [0.0, 0.0, 0.0], "Ge87": [1.23, -1.31, -1.62], "Ge97": [-1.35, -1.45, 1.45], "Ge82": [-1.55, 1.43, -1.28], "O134": [-2.15, -0.15, 2.34], "O182": [2.29, 2.28, 1.35], "O150": [2.32, -2.38, 1.23], "O183": [-0.57, -2.48, 2.67], "Ge96": [3.08, -2.25, -0.38], "Ge79": [-0.32, -2.82, -2.78], "Ge78": [2.53, 0.13, -3.06], "Ge77": [-0.25, 2.88, -2.8], "Ge74": [-3.1, 0.04, -2.65], "Ge94": [2.82, 3.02, -0.17], "Ge92": [-3.13, -2.79, 0.34], "Ge90": [-2.76, 3.2, -0.03], "Ge86": [3.96, 1.4, -1.57]}, "PBEsol's initial-state changes of the near atoms' lines, with no hole, eV": {"Ge93 2p": 0.06, "Ge87 2p": -0.01, "Ge97 2p": -0.01, "Ge82 2p": -0.02, "O134 1s": -0.03, "O182 1s": 0.01, "O150 1s": -0.01, "O183 1s": -0.01, "Ge96 2p": -0.01, "Ge79 2p": 0.01, "Ge78 2p": -0.01, "Ge77 2p": -0.01, "Ge74 2p": -0.01, "Ge94 2p": -0.01, "Ge92 2p": -0.02, "Ge90 2p": -0.01, "Ge86 2p": -0.01}}, {"charge": "−1", "net_spin_moment_mu_B": 0, "Fermi levels at which our DFT code's HSE06 has it lowest of the charges that stayed at the defect, in eV over the valence edge of Ge where that layer comes nearest, in a gap of 0.67 eV": [0.06, 0.67], "place": "0.6 Å into the Ge from interface 1", "atoms_with_a_hole": [{"atom": "Ge93", "which": "0.0 Å from the defect's centre", "place": "0.6 Å into the Ge from interface 1", "bonds_angstrom": {"Ge87": 2.465, "Ge97": 2.485, "Ge82": 2.522}, "bond_angles_degrees": [96, 97, 99], "iao_charge": -0.11, "Ge 2p shift, eV": {"HSE06": -1.12, "r²SCAN": -1.08, "PBEsol": -0.93}, "parts_of_PBEsol's_shift_eV": {"initial_state": -0.97, "final_state": 0.04}, "change_eV": {"HSE06": -0.99, "r²SCAN": -0.96, "PBEsol": -0.78}, "parts_of_PBEsol's_change_eV": {"initial_state": -0.68, "final_state": -0.1}, "size_check_eV": 0.01}, {"atom": "O183", "which": "3.7 Å from the defect's centre", "place": "1.8 Å into the amorphous GeO₂ from interface 1", "bonds_angstrom": {"Ge121": 1.734, "Ge97": 1.801}, "bond_angles_degrees": [140], "iao_charge": -0.82, "O 1s shift, eV": {"HSE06": -1.13, "r²SCAN": -1.07, "PBEsol": -1.0}, "parts_of_PBEsol's_shift_eV": {"initial_state": -0.34, "final_state": -0.66}, "change_eV": {"HSE06": -0.5, "r²SCAN": -0.45, "PBEsol": -0.39}, "parts_of_PBEsol's_change_eV": {"initial_state": -0.39, "final_state": 0.0}, "size_check_eV": 0.01}], "near_atoms_angstrom": {"Ge93": [0.0, 0.0, 0.0], "Ge87": [0.87, -1.48, -1.77], "Ge97": [-1.5, -1.62, 1.14], "Ge82": [-1.75, 1.1, -1.44], "O134": [-2.41, -0.4, 2.08], "O182": [2.15, 2.09, 1.15], "O150": [2.1, -2.66, 0.97], "O183": [-0.83, -2.72, 2.4], "Ge96": [2.79, -2.48, -0.66], "Ge94": [2.6, 2.81, -0.4], "Ge78": [2.24, -0.14, -3.26], "Ge77": [-0.53, 2.61, -3.01], "Ge90": [-3.0, 2.92, -0.3], "Ge86": [3.7, 1.16, -1.82], "O139": [-0.76, 0.61, 4.18], "Ge79": [-0.56, -3.04, -3.0], "Ge127": [1.9, 2.93, 2.64]}, "PBEsol's initial-state changes of the near atoms' lines, with no hole, eV": {"Ge93 2p": -0.68, "Ge87 2p": -0.39, "Ge97 2p": -0.45, "Ge82 2p": -0.39, "O134 1s": -0.36, "O182 1s": -0.21, "O150 1s": -0.23, "O183 1s": -0.39, "Ge96 2p": -0.25, "Ge94 2p": -0.18, "Ge78 2p": -0.24, "Ge77 2p": -0.23, "Ge90 2p": -0.25, "Ge86 2p": -0.19, "O139 1s": -0.2, "Ge79 2p": -0.25, "Ge127 2p": -0.16}}], "agreement_of_the_functionals_on_the_changes": {"margin": 0.1, "all methods": {"on_each_atom's_sign": {"agree": 2, "disagree": 0, "too_close_to_tell": 1}, "on_each_pair's_order": {"agree": 3, "disagree": 0}}, "r²SCAN against HSE06": {"on_each_atom's_sign": {"agree": 2, "disagree": 0, "too_close_to_tell": 1}, "on_each_pair's_order": {"agree": 3, "disagree": 0}, "mean_difference": 0.0267, "mean_absolute_difference_as_percent_of_the_mean_size": 5.3, "mean_absolute_difference_in_changes_between_atoms_as_percent_of_their_mean_size": 5.2}, "PBEsol against HSE06": {"on_each_atom's_sign": {"agree": 2, "disagree": 0}, "on_each_pair's_order": {"agree": 1, "disagree": 0}, "mean_difference": 0.16, "mean_absolute_difference_as_percent_of_the_mean_size": 21.5, "mean_absolute_difference_in_changes_between_atoms_as_percent_of_their_mean_size": 20.4}}, "median minutes for one hole on 32 CPUs, with each functional starting from the last one's orbitals": {"PBEsol": 7.2, "r²SCAN": 10.5, "HSE06": 66.6}, "run_times": ["single points of the ground state in VASP, in PBEsol, then r²SCAN, then HSE06, 3 runs (192 to 193 atoms): 4,924 to 13,266 s each on 32 vCPUs (AMD EPYC, Intel Xeon).", "single points with a core hole in VASP, in PBEsol, then r²SCAN, then HSE06, 12 runs (192 to 193 atoms): 2,948 to 19,117 s each on 32 vCPUs (AMD EPYC, Intel Xeon).", "single points in VASP, with no result as it passed its time limit: 43,204 s on 32 vCPUs (AMD EPYC).", "single points with a core hole and no empty bands in VASP, from PBEsol's ground state, in PBEsol, then r²SCAN, then HSE06, 2 runs (193 atoms): 17,667 to 20,409 s each on 32 vCPUs (AMD EPYC).", "single points with a core hole and no empty bands in VASP, from PBEsol's ground state, in PBEsol, 2 runs (193 atoms): 688 to 823 s each on 32 vCPUs (AMD EPYC).", "single points with a core hole in VASP, in PBEsol, then r²SCAN (192 atoms): 965 s on 32 vCPUs (AMD EPYC)."]}